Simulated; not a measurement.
{"formula": "Pd4S0.5Se0.5", "space_group": "P-42_1c", "property": "random alloy", "of": {"alloy": "Pd4S1-xSex", "x": 0.5}, "method": {"name": "r²SCAN on a special quasirandom cell of 80 atoms, at 0 K and without the entropy of mixing", "program": "The DFT code, and icet 4.0 for the arrangement", "known_error": "We have no test on such alloys, and in our tests on eight alloys of two metals, the mixing energy missed the measured or fitted one by 17 meV per atom on average, and by 48 in Cu–Au."}, "notes": ["Neither end member was found to have moments, and the cell was calculated without spin.", "The distances are means over each shared site's 8 nearest atoms."], "structure": {"cell": {"a": 5.21, "c": 5.657}, "sites": [["Pd", "8e", 0.1386, 0.2677, 0.3429], [{"S": 0.5, "Se": 0.5}, "2a", 0, 0, 0]], "relaxed_in": "r²SCAN", "starting_structure": "one between the relaxed Pd4S and Pd4Se, both begun in the structure of Pd4S, which is a calculated one from the Materials Project"}, "values": {"mixing_energy_meV_per_atom": 2.7, "interaction_parameter_eV_per_shared_site": 0.055, "formation_energy_eV_per_atom": -0.193, "density_g_per_cm3": 10.41, "volume_Å3_per_atom": 15.36, "volume_above_vegards_law_percent": 0.0, "mean_nearest_neighbour_distances_Å": {"Pd–S": 2.42, "Pd–Se": 2.49}}, "ground_state": {"method": "r²SCAN", "program": "dft", "energy_above_hull_meV_per_atom": 3}, "notes_on_the_results": {"notes": ["The mixing energy takes the end members on the cell's own k-points, and would be 2.6 meV per atom with them on their usual meshes. In our tests on small cells of metals, the k-points left errors of up to 4 meV per atom in the mixing energy.", "The structure is the supercell's average, in Pd4S's symmetry, and the atoms lie up to 0.09 Å from its sites. A learned potential took the relaxation's first steps, and DFT finished it.", "The formation energy is relative to fcc Pd (ferromagnetic in r²SCAN, unlike the real metal; the moments lower that metal by about 10 meV per Pd atom), orthorhombic S₈ and trigonal Se."]}, "run_times": {"this_property": ["r²SCAN single point, 5 runs (10 atoms): from 14 s (64 k-points, spin-polarised) to 34 s (588 k-points) on 4 vCPUs, summing to 1.9 min.", "r²SCAN relaxation (10 atoms, 250 k-points, 5 steps): 36 s on 4 vCPUs (Intel Xeon).", "r²SCAN single point with band energies (10 atoms, 288 k-points, bands at 153 k-points): 13 s on 16 vCPUs (AMD EPYC).", "The learned potential PET-MAD, first guess at the structure, which DFT may not use (10 atoms): 11 s on 4 vCPUs (AMD EPYC).", "r²SCAN single point, 5 runs (10 atoms): from 11 s (192 k-points, light settings) to 29 s (588 k-points) on 4 vCPUs (AMD EPYC), summing to 92 s.", "r²SCAN single point, 3 runs: from 47 s (10 atoms, 960 k-points) to 7.7 min (80 atoms, 120 k-points) on 16 vCPUs (AMD EPYC), summing to 9.3 min.", "r²SCAN relaxation (10 atoms, 250 k-points, 6 steps): 30 s on 4 vCPUs (AMD EPYC).", "r²SCAN relaxation (80 atoms, 48 k-points, 4 steps): 3.4 min on 16 vCPUs (AMD EPYC).", "r²SCAN single point with band energies (10 atoms, 288 k-points, bands at 153 k-points): 17 s on 16 vCPUs (AMD EPYC).", "The learned potential PET-MAD, relaxations of the shaken end members, with the choice of their supercell, 2 runs: 65 s (80 atoms) and 76 s (120 atoms) on 4 vCPUs (AMD EPYC).", "HSE06 single point with band energies, 2 runs (10 atoms, bands at 6 k-points): 31 s (108 k-points) and 44 s (5×5×5 k-mesh) on 16 vCPUs (AMD EPYC).", "icet and the learned potential PET-MAD, search for a special quasirandom structure, and its relaxation to start DFT from (80 atoms): 44 s on 4 vCPUs (AMD EPYC).", "Together these used 4.4 vCPU-hours.", "Its runs, timed or not, include those on its pure end members."]}}